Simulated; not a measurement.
{"series": "Loss of OEt from M(NtBu)(OEt)3 as a radical, in the gas", "what_changes": "the central atom, M", "about": "These values are gathered from the members' own records, and the series may have further members that aren't given here. A pair of members is compared in the methods that have both. The methods disagree on it if two put it in opposite orders, each by more than any stated margin, and it's otherwise too close to tell if one is within that margin. Signs are counted likewise. A percentage is null where the mean size is within the margin. Agreement between methods doesn't show that they're right.", "quantities": [{"quantity": "the reaction's enthalpy at 298 K, in kJ/mol", "methods_and_checks": ["Single points, in Gaussian bases, on PBE0-D3(BJ) structures, with shared vibrational and spin–orbit terms. CCSD(T) is in a triple-zeta basis, with MP2's correction to quadruple zeta. A member may never have been made. The check that follows covers only the members that are marked as within it. On 30 measured transition metals' bond enthalpies (nearly all to F, Cl or methyl, and none of them to Zr or Hf), ωB97M-V is off by a mean of 18 kJ/mol (4.8%), and passes the marks that were set beforehand."], "members": [{"member": "V(NtBu)(OEt)3", "note": "ωB97M-V's reaction energy is 43 kJ/mol below CCSD(T)'s 391 (both electronic), so the main value is unsure.", "ωB97M-V": 332.4, "PBE0-D3(BJ)": 334.4, "r²SCAN-D4": 364.7, "ωB97M(2)": 385.6, "CCSD(T)": 375.6}, {"member": "Nb(NtBu)(OEt)3", "ωB97M-V": 435.8, "PBE0-D3(BJ)": 426.8, "r²SCAN-D4": 427.5, "ωB97M(2)": 445.7, "CCSD(T)": 448.5}, {"member": "Ta(NtBu)(OEt)3", "ωB97M-V": 466.6, "PBE0-D3(BJ)": 454.4, "r²SCAN-D4": 453.4, "ωB97M(2)": 475.5, "CCSD(T)": 480.5}], "agreement": {"margin": 4.0, "all methods": {"on_each_member's_sign": {"agree": 3, "disagree": 0}, "on_each_pair's_order": {"agree": 3, "disagree": 0}}, "PBE0-D3(BJ) against ωB97M-V": {"on_each_member's_sign": {"agree": 3, "disagree": 0}, "on_each_pair's_order": {"agree": 3, "disagree": 0}, "mean_difference": -6.4, "mean_absolute_difference_as_percent_of_the_mean_size": 1.9, "mean_absolute_difference_in_changes_between_members_as_percent_of_their_mean_size": 10.6}, "r²SCAN-D4 against ωB97M-V": {"on_each_member's_sign": {"agree": 3, "disagree": 0}, "on_each_pair's_order": {"agree": 3, "disagree": 0}, "mean_difference": 3.6, "mean_absolute_difference_as_percent_of_the_mean_size": 4.4, "mean_absolute_difference_in_changes_between_members_as_percent_of_their_mean_size": 33.9}, "ωB97M(2) against ωB97M-V": {"on_each_member's_sign": {"agree": 3, "disagree": 0}, "on_each_pair's_order": {"agree": 3, "disagree": 0}, "mean_difference": 24.0, "mean_absolute_difference_as_percent_of_the_mean_size": 5.8, "mean_absolute_difference_in_changes_between_members_as_percent_of_their_mean_size": 33.0}, "CCSD(T) against ωB97M-V": {"on_each_member's_sign": {"agree": 3, "disagree": 0}, "on_each_pair's_order": {"agree": 3, "disagree": 0}, "mean_difference": 23.3, "mean_absolute_difference_as_percent_of_the_mean_size": 5.7, "mean_absolute_difference_in_changes_between_members_as_percent_of_their_mean_size": 22.7}}}, {"quantity": "the length of the bond that breaks, in Å", "methods_and_checks": ["Relaxed in PBE0-D3(BJ), in the DFT code. On 33 measured gas-phase bond lengths, PBE0-D3(BJ) is off by a mean of 0.009 Å (0.5%), and passes the marks that were set beforehand."], "members": [{"member": "V(NtBu)(OEt)3", "PBE0-D3(BJ)": 1.767}, {"member": "Nb(NtBu)(OEt)3", "PBE0-D3(BJ)": 1.902}, {"member": "Ta(NtBu)(OEt)3", "PBE0-D3(BJ)": 1.898}]}]}